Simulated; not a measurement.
{"step": "PF2* → PF* + F*", "face": "NiSi(111)", "about": "Part of a network of reactions for the thermal atomic layer deposition of NiSi on itself. The slab was cut from the crystal at rev-vdW-DF2's lattice (a = 5.156, b = 3.364, c = 5.600 Å), and is 8.2 Å thick, with its lowest 57% of atoms held and Ni and Si outermost. In rev-vdW-DF2 it had the lowest surface energy, by only 1 to 3%, of 39 endings of 9 low-index faces that aren't polar, each in its smallest cell, at chemical potentials midway between those of the film's equilibria with its two neighbouring solids. In rev-vdW-DF2's tests of this slab with Cl, CO and an adatom, a finer k-mesh than the energies' moved an energy of adsorption by up to 0.01 eV (0.8%), a wider cell (where the site was the same) by 0.009 eV (0.7%), and more held layers by 0.03 eV (2.3%), where the percentages are of those energies' mean size.", "method": "Plane-wave PAW DFT in our DFT code. rev-vdW-DF2 made the structures and vibrations, from starts that learned potentials proposed, and r²SCAN+rVV10, optB88-vdW and RPBE are single points on those structures. optB88-vdW is close kin to rev-vdW-DF2, so their agreement shows little, and RPBE has no dispersion, so it binds large fragments too weakly. A star marks what is adsorbed. Each fragment is alone in its cell on a clean face, where a film that grows is crowded and rough. Energies are electronic, with no zero-point energy unless they say so. The slab is Ni42Si48, with its lowest 51 atoms held, in a cell of 1.16 nm² by 25 Å, with a dipole correction. Its k-mesh is 2×2 shifted for structures and 3×3 shifted for energies, which are extrapolated from a Gaussian smearing of 0.2 eV. Each energy had a search for lower electronic states. rev-vdW-DF2's also tested for a magnet, and the other methods have spin only where it found one. Wavenumbers are with the slab held still, so by the reduced mass the stretch of a bond to one of its atoms is too low, by up to about half where that atom is much the lighter. Reactants and products are each at their lowest found, and apart, from runs that aren't among those timed here. Atoms count as bonded within 1.22 times the sum of their covalent radii plus 0.1 Å, and hollows of different stacking aren't told apart.", "search": "The learned potential PET-MAD began 18 scans and 40 guesses with the bonds half made, and refined the lowest, which it also tried at 24 other places. Another learned potential climbed from 32 copies of the lowest tops. DFT tried 3 of the lowest paths, and a lower one may exist. Moves between sites and conformers are taken to be faster than the step. One calculator jumped between all these structures, which is the likely cause of any warning on its trajectory's energy.", "known_errors": ["Against 15 barriers of small molecules on Ru, Rh, Ir and NiAl, derived from measurements (three are those of functionals that match molecular beams, one of them RPBE), the mean absolute error was 0.41 eV (46% of the mean size) in rev-vdW-DF2, 0.50 (55%) in r²SCAN+rVV10, 0.35 (39%) in optB88-vdW and 0.16 (18%) in RPBE. On average rev-vdW-DF2 put the 7 from the gas 0.56 eV (77%) too low, the 5 splittings on the surface 0.29 eV (31%) too low and the 3 recombinations 0.28 eV (22%) too high. In rev-vdW-DF2, 29 differences between them of over 0.2 eV (0.87 on average) were 58% off, and 86% had the right sign. So rev-vdW-DF2 missed our pass mark (0.2 eV and 25%, with differences under 50% off and 85% right in sign). RPBE met it. Trends between faces are barely tested. No measured case had a halogen, a precursor or a large ligand, or was on Mo or a silicide.", "A random 162 steps were searched again on PET-MAD alone, about three times as hard and from another seed. In rev-vdW-DF2 its top was over 0.1 eV lower (about 14% of a typical barrier) in 24, and that much higher in 11. Only 10 of the lower ones were converged saddles that lead to the products, and those were at most 0.5 eV lower.", "As a test of the program alone, VASP made r²SCAN+rVV10 single points on the same structures for 1099 steps of smaller fragments without spin. Its barriers differed from our DFT code's by a mean 0.004 eV (0.6% of their mean size), and by at most 0.03."], "outcome": "The top is a saddle that was converged on DFT's forces, with a negative curvature along its mode. DFT relaxations from its two sides gave the structures before and after it. Those could stop at 0.05 eV/Å, so either may be a shelf and no true minimum.", "top_above_the_reactants_eV": {"rev-vdW-DF2": 0.41, "r²SCAN+rVV10": 0.38, "optB88-vdW": 0.47, "RPBE": 0.61, "range": "0.23 eV, 49% of their mean size (0.09 eV without RPBE)"}, "reaction_energy_eV": {"rev-vdW-DF2": -1.45, "r²SCAN+rVV10": -1.57, "optB88-vdW": -1.44, "RPBE": -1.39, "range": "0.18 eV, 12% of their mean size (0.13 eV without RPBE)", "signs": "agree"}, "rates": {"about": "By transition-state theory, at kT/h over the highest in free energy of the top and the two sides, with no tunnelling, diffusion or count of equivalent paths. Where two fragments meet, a constant is per site, and is to be multiplied by both coverages. The adsorbate's atoms vibrate harmonically on a rigid slab, with imaginary modes and those under 50 cm⁻¹ raised to that, which understates the entropy of what is loosely bound.", "°C": [200, 300, 400], "forward": {"rev-vdW-DF2_zero_point_change_to_the_top_eV": -0.03, "rev-vdW-DF2_prefactor_over_the_top_at_300_°C_per_s": "1.7e+12", "log10_rate_constant_per_s": {"rev-vdW-DF2": [8.1, 8.8, 9.4], "r²SCAN+rVV10": [8.4, 9.1, 9.6], "optB88-vdW": [7.4, 8.3, 8.9], "RPBE": [6.0, 7.1, 7.9], "range": [2.4, 2.0, 1.7], "range_without_RPBE": [1.0, 0.8, 0.7]}}, "backward": {"rev-vdW-DF2_zero_point_change_to_the_top_eV": -0.01, "rev-vdW-DF2_prefactor_over_the_top_at_300_°C_per_s": "1.8e+12", "log10_rate_constant_per_s": {"rev-vdW-DF2": [-7.6, -4.1, -1.7], "r²SCAN+rVV10": [-8.5, -4.8, -2.3], "optB88-vdW": [-8.1, -4.5, -2.0], "RPBE": [-9.0, -5.3, -2.7], "range": [1.4, 1.2, 1.0], "range_without_RPBE": [0.9, 0.7, 0.6]}}}, "in_rev-vdW-DF2": {"apart": {"PF2*": "P to 2 Si", "F*": "F to 1 Si", "PF*": "P to 1 Ni and 3 Si"}, "along_the_path": {"before": {"eV_against_the_top_on_the_structures_mesh": -0.29, "parting_F1–P2_Å": 1.62, "bonded": "P to 1 Ni and 2 Si"}, "top": {"eV_against_the_top_on_the_structures_mesh": 0.0, "parting_F1–P2_Å": 1.84, "bonded": "F to 1 Si; P to 1 Ni and 2 Si"}, "after": {"eV_against_the_top_on_the_structures_mesh": -1.34, "parting_F1–P2_Å": 3.02, "bonded": "F to 1 Si; P to 1 Ni and 2 Si"}}, "at_the_top": {"bonds_to_the_slab_Å": {"F1–Si(s)": [2.1], "P2–Ni(s)": [2.12], "P2–Si(s)": [2.26, 2.85]}, "own_bonds_Å": {"F1–P2": 1.84, "P2–F3": 1.6}, "bader_charge_e": -0.78, "bader_charges_e": {"F1": -0.79, "P2": 0.8, "F3": -0.78}, "work_function_eV": {"clean": 4.92, "with_it": 5.0}, "d_band_centre_of_the_bonded_atoms_when_clean_eV": -2.02, "largest_move_of_a_slab_atom_Å": 0.95, "wavenumbers_cm-1": "206i 118 152 166 193 242 384 401 772", "structure_Å": "F1 0.00 0.00 1.47; P2 -1.54 0.88 0.96; F3 -1.76 1.25 2.51; Si(s) 1.37 -0.51 -0.04; Si(s) -0.76 2.56 -0.34; Ni(s) -3.23 0.15 -0.09; Si(s) -3.58 2.44 -0.27"}}, "notes_on_the_results": {"doubts": ["The top moves an atom of the slab by 0.95 Å, so it doesn't simply lie on the face as that was cut."]}, "run_times": ["a search for a fragment's poses with the learned potential PET-MAD (93 atoms): 794 s on 16 vCPUs (AMD EPYC).", "a search for a step's saddles with the learned potential PET-MAD (93 atoms): 948 s on 16 vCPUs (AMD EPYC).", "rev-vdW-DF2 search for a saddle and its ends in our DFT code, with the learned potential PET-MAD choosing the steps, 2 runs (93 atoms): 248 to 917 s each on 16 vCPUs (AMD EPYC).", "rev-vdW-DF2 relaxation of a slab in our DFT code (90 atoms): 40 s on 16 vCPUs (AMD EPYC).", "rev-vdW-DF2 single point on a slab in our DFT code, with a search for lower electronic states, 3 runs (90 to 93 atoms): 27 to 376 s each on 16 vCPUs (AMD EPYC).", "r²SCAN+rVV10 single point on a slab in our DFT code, with a search for lower electronic states, 2 runs (90 to 93 atoms): 126 to 170 s each on 16 vCPUs (AMD EPYC).", "optB88-vdW single point on a slab in our DFT code, with a search for lower electronic states, 2 runs (90 to 93 atoms): 44 to 70 s each on 16 vCPUs (AMD EPYC).", "RPBE single point on a slab in our DFT code, with a search for lower electronic states, 2 runs (90 to 93 atoms): 29 to 52 s each on 16 vCPUs (AMD EPYC).", "searches for saddles and their ends with a learned potential, and not DFT (93 atoms): 17 s on one shared H100.", "rev-vdW-DF2 force constants of an adsorbate by finite differences in our DFT code (93 atoms): 483 s on 16 vCPUs (AMD EPYC)."]}